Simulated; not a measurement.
{"formula": "VNiAs2", "space_group": "Pnma", "property": "optical response and colour of a metal", "method": {"name": "r²SCAN", "program": "dft", "known_error": "In our tests on 21 metals, its reflectance near 633 nm missed the measured one by 4 percentage points in the median, but by 19 to 28 in copper, TiN and AuAl₂, and in an earlier test by 38 in VN."}, "notes": ["The spectrum is that of independent particles, without local fields or spin–orbit coupling. The free electrons' damping isn't calculated, but taken as 0.1 eV. The transitions between bands are smeared by 0.1 eV, and their lifetimes, which would smooth peaks and dips, are left out.", "A reflectance is a flat surface's at normal incidence, and the colour is that of its mirror reflection in daylight. They and ε are means over polarisations. The film is free-standing and has that mean ε, and the sunlight is AM1.5G. The sphere is far smaller than the wavelength, and a value for a range is a mean over photon energy. The dip is the lowest clear local minimum from 390 to 750 nm, and its place is only rough.", "The lowest plasmon is taken as the first energy at which ε₁ rises through zero with an ε₂ under 2, or under 5 if that zero is sharp. The strongest peak of energy loss can lie far higher. Over 8 eV ε₁ often grazes zero, so the plasmon can be many eV wide, and another zero could have counted. Its energy hasn't been tested against measurement."], "values": {"unscreened_plasma_energy_of_free_electrons_eV": 2.66, "least_unscreened_plasma_energy_over_polarisations_eV": 2.2, "polarisation_of_plasmon_and_onset": "along b", "lowest_plasmon_eV": 20.87, "interband_onset_eV": null, "reflectance_percent": {"450 nm": 47, "550 nm": 49, "633 nm": 51, "650 nm": 51}, "permittivity_at_633_nm": {"ε1": 8.5, "ε2": 21}, "dip_in_reflectance": {"wavelength_nm": 450, "reflectance_percent": 47}, "interband_ε2": {"0.5 eV": 50, "0.75 eV": 41, "1 eV": 33, "1.25 eV": 26, "1.5 eV": 22, "2 eV": 21, "3 eV": 19, "5 eV": 13}, "colour_CIELAB": {"L*": 76, "a*": 1, "b*": 2, "C*": 2}, "sunlight_absorbed_by_an_opaque_piece_percent": 47, "daylight_through_a_10_nm_film_percent": 22, "width_of_hyperbolic_range_eV": 0.0, "absorption_of_a_small_sphere_in_water_um2_per_um3": {"400 to 700 nm": 10, "700 to 1350 nm": 4.6}, "mean_interband_ε2_from_800_to_2500_nm": 33}, "structure": {"cell": {"a": 5.485, "b": 3.377, "c": 12.166}, "sites": [["V", "4c", 0.0043, 0.25, 0.1707], ["Ni", "4c", 0.0103, 0.25, 0.4115], ["As", "4c", 0.1623, 0.25, 0.6974], ["As", "4c", 0.1898, 0.25, 0.9609]], "relaxed_in": "r²SCAN", "starting_structure": "a calculated one from the Alexandria database"}, "ground_state": {"method": "r²SCAN", "program": "dft", "energy_above_hull_meV_per_atom": 68, "magnetic_order": "none"}, "notes_on_the_results": {"notes": ["The free electrons' plasma energy is 2.66 eV (2.6 along a, 3.1 along b and 2.2 along c). The plasmon is given for light polarised along b, where the crystal conducts best. That polarisation's ε₁ first rises through zero at 0.99 eV, but with an ε₂ of 37 that is too damped to count as a plasmon. The lowest zero that is sharp, or has little loss, is the plasmon at 20.87 eV.", "For light polarised along b, the ε₂ of the transitions between bands is already over 1 at 0.3 eV, the lowest energy that is looked at, so no onset is given. A clear window, in which it stays under 1 just above the plasmon, is looked for only where the plasmon lies under 5 eV.", "The absorption of a small sphere of it in water has no strong, clear peak between 0.5 and 5 eV, but rises to 42 μm² per μm³ by 5 eV. The sphere's plasmon needs ε₁ near −3.5 and a small ε₂.", "From 3.46 eV to 4.42 eV, ε₁ is negative for one polarisation and positive for another, and that is the widest of several such stretches. But to count as hyperbolic it has to be larger in size than ε₂ in both, and no such range is 0.05 eV wide. Within that stretch it comes nearest at 3.91 eV, where ε is 1.7 + 18i along a, −3.0 + 18i along b and 3.5 + 20i along c."]}, "run_times": {"this_property": ["r²SCAN single point with independent-particle optics (16 atoms, 264 k-points, 132-point k-mesh for the optics, 234 bands, k·p interpolation between the k-points): 6.4 min on 4 vCPUs (Intel Xeon)."]}}